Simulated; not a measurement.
{"formula": "ScIn(BO3)2", "space_group": "R-3", "property": "point defect", "of": {"defect": "V on Sc's site"}, "method": {"name": "r²SCAN supercell at one k-point, searched from several starting structures in PBEsol, relaxed in VASP, given its energies by single points in our DFT code, corrected for its size, and set against HSE06's band edges", "program": "VASP 6.6.1 for the supercells' structures, with our DFT code for their energies, our DFT code for the band edges and the permittivity, and pydefect 0.10.1 for the correction", "known_error": "Twenty-nine levels of Ti to Cu, nearly all in tetrahedral semiconductors, were 0.2 eV from measured ones on average, but both in gaps of over 3.5 eV were 0.8 too high; formation energies were 0.5 eV off for Schottky and Frenkel pairs, nearly all in halides, and a like calculation of neutral oxygen vacancies was 0.8 eV off. All those tests but the oxygen vacancies' had VASP's energies for the supercells, and not our DFT code's. The cells weren't relaxed again in our DFT code, which would usually change the energies only slightly. A capture's relaxation and emission peak are more sensitive to that."}, "notes": ["Charges from +2 to −4 were calculated, in a supercell of 80 atoms whose images lie 9.6 Å apart. There, at one mean-value k-point, away from Γ, VASP relaxed 40 defect structures with PBEsol, and then, with r²SCAN, the best at each charge that the defect held. A relaxation stops, often at its first step in the second functional, once it is predicted to gain under 4 meV more in the first or 8 meV in the second, and that gain is counted. One that runs out of steps may have up to 50 meV left. The size correction (after Kumagai and Oba) uses a static permittivity of 10.4 to 10.9 by axis.", "Where V has a partly filled d or f shell, its levels are less sure, since r²SCAN misplaces such a shell.", "The remaining notes are on the crystal's structure and ground state.", "The gap in r²SCAN is typically 20 to 30% too narrow, by our tests."], "caution": "Some of these results are doubtful; see the notes after them.", "structure": {"cell": {"a": 4.804, "c": 15.387}, "sites": [["Sc", "3a", 0, 0, 0], ["In", "3b", 0, 0, 0.5], ["B", "6c", 0, 0, 0.2503], ["O", "18f", 0.0084, 0.2907, 0.7493]], "relaxed_in": "r²SCAN", "starting_structure": "a calculated one, made by putting other elements into a structure from the Materials Project or the Crystallography Open Database and relaxing it with the learned potential PET-OMat"}, "values": {"host_band_gap_eV": 5.97, "stable_charges": [2, 1, 0, -1], "further_charges_may_be_stable": true, "transition_levels": [{"charges": "+2/+1", "above_valence_band_eV": 1.22, "below_conduction_band_eV": 4.76}, {"charges": "+1/0", "above_valence_band_eV": 2.23, "below_conduction_band_eV": 3.75}, {"charges": "0/-1", "above_valence_band_eV": 4.41, "below_conduction_band_eV": 1.57}], "formation_energy_with_fermi_level_at_valence_band_top_eV": {"+2": -3.29, "+1": -2.07, "0": 0.16, "-1": 4.56}, "formation_energy_with_fermi_level_in_mid_gap_eV": 0.16, "growth_for_these_energies": {"favours_the_defect": "most", "chemical_potentials_from_elements_at_0_K_eV": {"V": -1.76, "Sc": -4.95}, "in_equilibrium_with": ["solid InBO₃ from the Materials Project", "solid Sc₃B₅O₁₂ from the Materials Project", "solid V₃BO₆ from the Materials Project"]}, "unpaired_electrons": {"+2": 0, "+1": 1, "0": 2, "-1": 3}, "capture_of_a_carrier": {"charge_before": 1, "captures": "electron", "zero_phonon_line_eV": 3.75, "relaxation_energy_eV": null, "mean_phonon_energy_meV": null, "huang_rhys_factor": null, "classical_barrier_to_nonradiative_capture_eV": null, "emission_peak_if_radiative_eV": null, "emission_width_at_300_K_eV": null}}, "ground_state": {"method": "r²SCAN", "program": "our DFT code", "energy_above_hull_meV_per_atom": 0, "magnetic_order": "none"}, "notes_on_the_results": {"notes": ["Aligned by the mean electrostatic potential, HSE06's valence-band top lies 0.82 eV below r²SCAN's, and its conduction-band bottom 0.31 eV above r²SCAN's, whose gap is 4.85 eV with the supercell's settings. Unless it is said below, a deep level stays put while those edges move, so its depth changes by that edge's shift.", "The formation energies and levels are from single points in our DFT code with r²SCAN, at the same k-point, on the structures that VASP relaxed: the perfect cell's and the defect's at charges of +2, +1, 0, −1, −2, −3 and −4. The elements' energies are our DFT code's too, as the chemical potentials are. The structures, the spins, the orbitals that decide which states count and the relaxation that follows a capture are VASP's. So are r²SCAN's own gap and band edges above, and the energy by which the perfect crystal traps a carrier, which therefore compares only roughly with the energies here.", "At a charge of +2, it has 6 O at 1.92 Å, where Sc had 6 O at 2.12 Å. At a charge of +1, with one unpaired electron and 89% of the atoms' spin on one V, it has 6 O at 1.95 to 2.01 Å, where Sc had 6 O at 2.12 Å. At a charge of 0, with two unpaired electrons and 97% of the atoms' spin on one V, it has 6 O at 2.05 Å, where Sc had 6 O at 2.12 Å. At a charge of −1, with three unpaired electrons and 97% of the atoms' spin on one V, it has 6 O at 2.15 Å, where Sc had 6 O at 2.12 Å. At a charge of −3, with three unpaired electrons and 96% of the atoms' spin on one V, it has 6 O at 2.01 to 2.18 Å, where Sc had 6 O at 2.12 Å.", "At a charge of +1 the defect can capture an electron from the conduction-band bottom, which frees 3.75 eV. The energy that the atoms then give to phonons is too sensitive to the small forces that were left on the initial structure, so it isn't given, and nor is what follows from it. Any error in HSE06's gap passes into these energies. Transitions within V's own d or f shells weren't calculated. The electron is taken from its band's edge, though by this method it first traps itself in this crystal, by 0.59 eV, which would lower the zero-phonon line by as much.", "At a charge of −3, but for the move of the conduction-band bottom to HSE06's, electrons are bound hardly more deeply than in the perfect crystal, if at all, and may lie on the host. So that charge isn't counted. Whether a charge more negative than −1 is stable isn't known, since that turns on an energy that this method can't give.", "These numbers aren't settled, and are only for information. Counted from the valence-band top, the runs put the level (−1/−3) at 5.89 eV.", "O₂ is taken as no richer than at 1000 K and 1 bar, and all else is at 0 K. With the Fermi level less than 2.07 eV above the valence-band top, or near enough to the conduction-band bottom, its energy is below zero, so it would form until it had pushed the Fermi level back.", "Only the nearest neighbours are listed, so longer bonds may be left out. HSE06 often makes so wide a gap too narrow, by a few tenths of an eV or, in the widest, by over 2 eV, so levels may lie further from one edge or both than is given, and one just inside the true gap may be missed. The edges' error also passes into the formation energies of charged states, and of those with a shallow or localised carrier.", "At one or more charges, the potentials at the distant atoms, on which the correction for the supercell's size is aligned, disagree among themselves. So that correction is unusually uncertain there, and the values that it's likeliest to spoil aren't given."]}, "run_times": {"this_property": ["Our DFT code, r²SCAN single point (10 atoms, 100 k-points): 7 s on 4 vCPUs (Intel Xeon Platinum 8488C).", "Our DFT code, HSE06 single point with band energies (10 atoms, 4×4×4 k-mesh, bands at 1 k-point): 16 s on 16 vCPUs (AMD EPYC).", "Our DFT code, r²SCAN single point with band energies (10 atoms, 196 k-points, bands at 4 k-points): 6 s on 4 vCPUs (Intel Xeon).", "Our DFT code, r²SCAN DFPT Γ-point phonons, permittivity and Born charges with their ground state (10 atoms, 100 k-points, further k-points of its own for the field's response): 15 s on 16 vCPUs (AMD EPYC).", "pydefect, finite-size charge corrections, 43 runs: 1 to 4 s each on 4 vCPUs, summing to 1.7 min.", "Our DFT code, r²SCAN single point, 8 runs (80 atoms, 1 k-point): from 24 s (charged cell) to 2.9 min (spin-polarised, charged cell) on 4 vCPUs (Intel Xeon), summing to 11 min.", "Its runs, timed or not, include those on the perfect crystal, and any on an element, but not those behind its hull of competing phases."]}}